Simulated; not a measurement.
{"material": "amorphous B₀.₅Si₀.₅O₀.₃₉N₀.₉₁ on InGaAs₂", "family": "amorphous insulators on silicon, germanium and other cubic channels", "design": {"channel": "InGaAs2", "host": "Si", "guest": "B", "share": 0.5, "nitrogen": 0.7}, "what": "one periodic stack of amorphous B₀.₅Si₀.₅O₀.₃₉N₀.₉₁ and InGaAs₂(001), with two interfaces", "formula": "Ga24In24As40B42N82O36Si42", "method": "A stack is periodic, with two abrupt interfaces on InGaAs₂(001), and has no native oxide, interlayer, hydrogen or fixed charge. Both of the channel's faces end in Ga and In. The insulator has just enough extra anions to take the electrons of the faces' cut bonds. The channel is an unstrained, ordered cell of eight atoms, and not a random alloy. The insulator was melted and quenched between the faces by the learned potential PET-MAD, with every mass set to 25 u, under restraints that keep the channel whole, its back bonds free of anions, the anions apart and the film unpolarised. Then r²SCAN relaxed it for up to about eight steps at one k-point, with the channel's inner planes held, and lined up the two sides by the potentials at their atoms. The insulator's edges are medians over 4 cells of the glass alone, which PET-MAD quenched and r²SCAN relaxed. They are from PBE0 with 1/ε∞ of exact exchange, in one snapshot of PET-MAD's zero-point and 300 K vibrations. The channel's edges are HSE06's at r²SCAN's lattice, with the valence edge raised as spin–orbit coupling raises r²SCAN's. The code is our DFT code, but for the channel's lattice and spin–orbit shift and the glass's ε∞, which are VASP's.", "check_against_measurements": {"summary": "This method failed its check, against internal photoemission from one group on 12 channels and photoemission from seven groups on silicon. Between channels, a change in the insulator's conduction edge over the channel's valence edge was 0.68 eV off (root mean square), where 0.5 was allowed and predicting no change gives 0.70. A change of insulator was 0.69 eV off for electrons, against 0.64, and 0.87 for holes, against 0.92. Without silica, both were about twice as far off as predicting no change. Against internal photoemission, the conduction edges of insulators other than silica lay 0.5 eV too low on silicon, on average, and 0.5 eV too high on germanium. Barriers for holes were 0.7 eV too high on average, and Al₂O₃'s and HfO₂'s on silicon 0.9 to 2.3 eV too high. Nine of the alloy channels weren't compared, SiGe among them. The channel's gap, which the barrier for electrons subtracts, is unchecked, as are the density, the permittivity and the bonds.", "properties": {}}, "caveats": ["The potential feels no long-range field, and it sets where the ions near the interface end up, and so the interface's dipole. Melting eight pairs again in r²SCAN moved their mean barriers by up to 0.7 eV, and the standard errors leave that out.", "A stack has a gap if r²SCAN gives it over 0.3 eV at its one k-point. The others are averaged in, and the mean is unsound if they are the majority.", "By our own rule, a cell is partly crystallised if its cations' strongest Bragg peak is over half a perfect crystal's. Glassy ones have 0.15 to 0.4 of it, and some lie between.", "The hybrid's gaps of these glasses can miss those of real films by about 2 eV either way. Silica's is 9.9 eV against a measured 8.9 (Afanas'ev and Stesmans, 2000)."], "this_stack": {"electron_barrier_ev": 3.629, "hole_barrier_ev": 2.071, "r2scan_gap_at_one_k_point_ev": 0.891}, "mean_of_all_stacks": {"electron_barrier_ev": null, "hole_barrier_ev": null, "percent_with_a_gap": 20.0}, "partly_crystallised": false, "strongest_bragg_peak_of_the_cations": 0.178, "mean_atom_of_the_channel_faces": {"bonds_to_insulator_anions": 2.062, "bonds_to_insulator_cations": 0.25, "bonds_along_the_face": 0.0, "share_with_under_four_bonds": 0.125}, "largest_force_left_ev_angstrom": 0.087, "quench_ps": 13.8, "structure_from_learned_potential": {"lattice_angstrom": [[11.782, 0.0, 0.0], [0.0, 11.782, 0.0], [0.0, 0.0, 34.041]], "sites_fractional": [["Ga", 0.9673, 0.9936, 0.4361], ["In", 0.2365, 0.1924, 0.4424], ["Ga", 0.0174, 0.5237, 0.4489], ["In", 0.2062, 0.7492, 0.4237], ["Ga", 0.4847, 0.9966, 0.4194], ["In", 0.7257, 0.1938, 0.4335], ["Ga", 0.5263, 0.5201, 0.4271], ["In", 0.7626, 0.7426, 0.4202], ["As", 0.1193, 0.3705, 0.4029], ["As", 0.3737, 0.1306, 0.3849], ["As", 0.0894, 0.8857, 0.3834], ["As", 0.3825, 0.6338, 0.3915], ["As", 0.621, 0.3653, 0.389], ["As", 0.8894, 0.1308, 0.3882], ["As", 0.6205, 0.8761, 0.3847], ["As", 0.8995, 0.6093, 0.3842], ["Ga", 0.0077, 0.2613, 0.3481], ["In", 0.2424, 0.994, 0.3439], ["Ga", 0.9934, 0.7456, 0.3429], ["In", 0.2477, 0.4932, 0.3501], ["Ga", 0.5029, 0.256, 0.3441], ["In", 0.7562, 0.0049, 0.3438], ["Ga", 0.4979, 0.75, 0.3446], ["In", 0.7494, 0.4963, 0.3453], ["As", 0.1151, 0.125, 0.3028], ["As", 0.385, 0.375, 0.3028], ["As", 0.1151, 0.625, 0.3028], ["As", 0.385, 0.875, 0.3028], ["As", 0.6151, 0.125, 0.3028], ["As", 0.885, 0.375, 0.3028], ["As", 0.6151, 0.625, 0.3028], ["As", 0.885, 0.875, 0.3028], ["Ga", 0.0, 0.0, 0.2596], ["In", 0.25, 0.25, 0.2596], ["Ga", 0.0, 0.5, 0.2596], ["In", 0.25, 0.75, 0.2596], ["Ga", 0.5, 0.0, 0.2596], ["In", 0.75, 0.25, 0.2596], ["Ga", 0.5, 0.5, 0.2596], ["In", 0.75, 0.75, 0.2596], ["As", 0.1151, 0.375, 0.2163], ["As", 0.385, 0.125, 0.2163], ["As", 0.1151, 0.875, 0.2163], ["As", 0.385, 0.625, 0.2163], ["As", 0.6151, 0.375, 0.2163], ["As", 0.885, 0.125, 0.2163], ["As", 0.6151, 0.875, 0.2163], ["As", 0.885, 0.625, 0.2163], ["Ga", 0.0, 0.25, 0.173], ["In", 0.25, 0.0, 0.173], ["Ga", 0.0, 0.75, 0.173], ["In", 0.25, 0.5, 0.173], ["Ga", 0.5, 0.25, 0.173], ["In", 0.75, 0.0, 0.173], ["Ga", 0.5, 0.75, 0.173], ["In", 0.75, 0.5, 0.173], ["As", 0.1151, 0.125, 0.1298], ["As", 0.385, 0.375, 0.1298], ["As", 0.1151, 0.625, 0.1298], ["As", 0.385, 0.875, 0.1298], ["As", 0.6151, 0.125, 0.1298], ["As", 0.885, 0.375, 0.1298], ["As", 0.6151, 0.625, 0.1298], ["As", 0.885, 0.875, 0.1298], ["Ga", 0.9921, 0.0081, 0.0877], ["In", 0.2456, 0.2557, 0.0844], ["Ga", 0.0011, 0.502, 0.0866], ["In", 0.247, 0.7526, 0.089], ["Ga", 0.4988, 0.0028, 0.0847], ["In", 0.7446, 0.2533, 0.0849], ["Ga", 0.5071, 0.493, 0.0876], ["In", 0.7466, 0.7524, 0.0844], ["As", 0.1203, 0.3934, 0.0401], ["As", 0.3803, 0.1283, 0.0423], ["As", 0.1118, 0.8831, 0.049], ["As", 0.3888, 0.6263, 0.0521], ["As", 0.6218, 0.3848, 0.0403], ["As", 0.8851, 0.1308, 0.0403], ["As", 0.6171, 0.8826, 0.0397], ["As", 0.8787, 0.6132, 0.0423], ["Ga", 0.9688, 0.2948, 0.0029], ["In", 0.249, 0.9883, 0.0023], ["Ga", 0.9894, 0.7594, 0.0118], ["In", 0.2761, 0.5199, 0.9996], ["Ga", 0.4894, 0.268, 0.0017], ["In", 0.7331, 0.0296, 0.9949], ["Ga", 0.476, 0.7566, 0.005], ["In", 0.8039, 0.4532, 0.9903], ["N", 0.7997, 0.7319, 0.7284], ["N", 0.6608, 0.9231, 0.9005], ["B", 0.629, 0.5863, 0.7987], ["O", 0.2187, 0.5643, 0.868], ["B", 0.1169, 0.3613, 0.6274], ["B", 0.8334, 0.7042, 0.6884], ["N", 0.276, 0.3989, 0.5268], ["N", 0.9704, 0.8088, 0.963], ["Si", 0.8557, 0.6474, 0.5476], ["B", 0.5614, 0.181, 0.9387], ["O", 0.3278, 0.3008, 0.6846], ["Si", 0.6588, 0.4581, 0.6196], ["N", 0.3648, 0.7823, 0.9064], ["Si", 0.9571, 0.4113, 0.726], ["Si", 0.6578, 0.0354, 0.7828], ["Si", 0.711, 0.7052, 0.6227], ["O", 0.5707, 0.9067, 0.5689], ["B", 0.471, 0.6127, 0.8067], ["Si", 0.3399, 0.2957, 0.7977], ["N", 0.7458, 0.004, 0.5776], ["Si", 0.6603, 0.2109, 0.6219], ["N", 0.2557, 0.209, 0.7686], ["O", 0.5018, 0.9271, 0.6746], ["O", 0.6211, 0.1533, 0.9731], ["Si", 0.9432, 0.0374, 0.8594], ["N", 0.9089, 0.9389, 0.5336], ["O", 0.9606, 0.1479, 0.83], ["O", 0.2536, 0.8642, 0.4646], ["B", 0.2322, 0.3355, 0.666], ["N", 0.407, 0.2231, 0.836], ["N", 0.1907, 0.2267, 0.5624], ["O", 0.1556, 0.7085, 0.5421], ["Si", 0.4214, 0.1348, 0.5972], ["B", 0.6161, 0.9078, 0.6618], ["N", 0.9709, 0.5645, 0.5641], ["N", 0.8045, 0.7515, 0.5808], ["B", 0.2888, 0.2985, 0.5544], ["O", 0.0983, 0.0655, 0.4626], ["Si", 0.957, 0.8341, 0.7994], ["Si", 0.2596, 0.7846, 0.5559], ["B", 0.0414, 0.7824, 0.6684], ["N", 0.3784, 0.121, 0.6456], ["O", 0.6442, 0.0855, 0.7386], ["N", 0.1344, 0.7015, 0.6657], ["B", 0.357, 0.1869, 0.681], ["B", 0.5676, 0.9988, 0.9103], ["N", 0.5988, 0.1122, 0.8214], ["Si", 0.3076, 0.2827, 0.8691], ["B", 0.5658, 0.3736, 0.4864], ["B", 0.6679, 0.8157, 0.9159], ["O", 0.1478, 0.5572, 0.7931], ["Si", 0.8157, 0.9327, 0.4942], ["N", 0.6722, 0.896, 0.506], ["O", 0.679, 0.3965, 0.4787], ["B", 0.9928, 0.0342, 0.5385], ["Si", 0.9041, 0.0356, 0.7581], ["Si", 0.3977, 0.484, 0.5127], ["O", 0.6651, 0.6005, 0.4496], ["N", 0.1157, 0.0141, 0.5337], ["Si", 0.0539, 0.2721, 0.5565], ["B", 0.7497, 0.4825, 0.9172], ["B", 0.8939, 0.8146, 0.7242], ["N", 0.4837, 0.5758, 0.8895], ["N", 0.8277, 0.9718, 0.9427], ["O", 0.0943, 0.4707, 0.9218], ["N", 0.5081, 0.653, 0.964], ["B", 0.7249, 0.3819, 0.8539], ["N", 0.548, 0.2775, 0.5128], ["N", 0.1814, 0.4436, 0.6541], ["N", 0.5671, 0.6952, 0.7994], ["Si", 0.1939, 0.0841, 0.5699], ["Si", 0.5202, 0.3352, 0.5598], ["O", 0.8706, 0.4966, 0.4657], ["N", 0.2463, 0.9251, 0.8625], ["B", 0.5798, 0.5267, 0.8831], ["B", 0.5373, 0.3561, 0.7538], ["N", 0.2751, 0.3844, 0.8287], ["B", 0.9019, 0.8885, 0.9523], ["N", 0.955, 0.6895, 0.7884], ["B", 0.3795, 0.3353, 0.9433], ["Si", 0.059, 0.6179, 0.527], ["O", 0.4338, 0.3487, 0.7663], ["O", 0.7962, 0.1984, 0.6103], ["N", 0.3148, 0.3735, 0.9089], ["N", 0.9624, 0.9112, 0.8375], ["O", 0.5398, 0.5128, 0.8063], ["N", 0.1131, 0.0865, 0.6834], ["Si", 0.9863, 0.3864, 0.9137], ["O", 0.6292, 0.4464, 0.6661], ["B", 0.9968, 0.4928, 0.5972], ["Si", 0.7447, 0.5213, 0.4798], ["N", 0.3956, 0.2704, 0.5745], ["Si", 0.8561, 0.5055, 0.6547], ["N", 0.1597, 0.2581, 0.6439], ["B", 0.9577, 0.7493, 0.4733], ["Si", 0.6977, 0.3586, 0.6954], ["B", 0.1582, 0.9714, 0.6763], ["O", 0.6999, 0.2777, 0.8673], ["O", 0.374, 0.6208, 0.5112], ["Si", 0.6062, 0.5908, 0.5517], ["Si", 0.7205, 0.1022, 0.6985], ["N", 0.68, 0.7212, 0.9323], ["N", 0.36, 0.8496, 0.9884], ["N", 0.2682, 0.9195, 0.6767], ["Si", 0.1074, 0.222, 0.7665], ["N", 0.8599, 0.4366, 0.9235], ["B", 0.6263, 0.0071, 0.5819], ["O", 0.4335, 0.1011, 0.7799], ["N", 0.8405, 0.4131, 0.6947], ["N", 0.7436, 0.5632, 0.7889], ["N", 0.28, 0.8007, 0.602], ["N", 0.6112, 0.3337, 0.5988], ["N", 0.2802, 0.0918, 0.4951], ["N", 0.5503, 0.7203, 0.5352], ["N", 0.3617, 0.8197, 0.5232], ["B", 0.1578, 0.4207, 0.5115], ["N", 0.0449, 0.0572, 0.8964], ["N", 0.7873, 0.633, 0.6591], ["N", 0.2498, 0.988, 0.9394], ["N", 0.6386, 0.3598, 0.7399], ["O", 0.0386, 0.6967, 0.4493], ["Si", 0.2201, 0.8094, 0.6446], ["O", 0.6011, 0.9073, 0.7869], ["O", 0.7926, 0.3854, 0.8211], ["N", 0.9886, 0.5333, 0.6387], ["B", 0.4787, 0.1417, 0.8159], ["N", 0.0455, 0.534, 0.7187], ["N", 0.865, 0.0996, 0.7128], ["B", 0.769, 0.9873, 0.9058], ["N", 0.4591, 0.907, 0.4649], ["Si", 0.6773, 0.1432, 0.8642], ["N", 0.036, 0.0971, 0.7584], ["N", 0.8849, 0.8433, 0.4597], ["N", 0.8015, 0.0642, 0.8751], ["Si", 0.0049, 0.1479, 0.7111], ["O", 0.4799, 0.9631, 0.9318], ["N", 0.4753, 0.2609, 0.9454], ["B", 0.3022, 0.8416, 0.8794], ["O", 0.8323, 0.0497, 0.4692], ["Si", 0.195, 0.0246, 0.8946], ["N", 0.1216, 0.5269, 0.4943], ["N", 0.0435, 0.3773, 0.5939], ["Si", 0.0286, 0.5703, 0.7695], ["Si", 0.8105, 0.6836, 0.7748], ["B", 0.6041, 0.8371, 0.5391], ["B", 0.3545, 0.8669, 0.4824], ["Si", 0.2501, 0.5266, 0.824], ["O", 0.0696, 0.3398, 0.5148], ["N", 0.959, 0.1492, 0.5547], ["Si", 0.3912, 0.003, 0.6781], ["Si", 0.8569, 0.0963, 0.5879], ["O", 0.7972, 0.4423, 0.6173], ["N", 0.6787, 0.2245, 0.6732], ["N", 0.6347, 0.5915, 0.6009], ["B", 0.1364, 0.14, 0.6453], ["N", 0.6852, 0.5217, 0.9503], ["N", 0.2166, 0.1767, 0.8861], ["N", 0.688, 0.4801, 0.8778], ["Si", 0.0781, 0.1983, 0.9027], ["N", 0.6512, 0.8142, 0.6419], ["N", 0.0865, 0.8901, 0.651], ["O", 0.7514, 0.7838, 0.8014], ["O", 0.3574, 0.6091, 0.8087], ["N", 0.0376, 0.2871, 0.7244], ["O", 0.3514, 0.3674, 0.9817], ["B", 0.4342, 0.7176, 0.523], ["N", 0.5701, 0.1066, 0.5997], ["B", 0.6244, 0.6274, 0.9501], ["N", 0.5078, 0.4776, 0.5471], ["B", 0.1651, 0.0491, 0.4962], ["N", 0.1224, 0.063, 0.613], ["B", 0.0084, 0.252, 0.8354], ["N", 0.9255, 0.4641, 0.7728], ["N", 0.2868, 0.5859, 0.9425], ["O", 0.0301, 0.2703, 0.944], ["N", 0.4713, 0.4393, 0.4713], ["O", 0.0686, 0.2954, 0.8046], ["B", 0.5398, 0.1651, 0.4977], ["N", 0.9346, 0.892, 0.7538], ["N", 0.4878, 0.0749, 0.5198], ["N", 0.3345, 0.0502, 0.5671], ["N", 0.0118, 0.3004, 0.8741], ["N", 0.928, 0.9744, 0.6088], ["Si", 0.5608, 0.9818, 0.4895], ["Si", 0.0986, 0.5553, 0.6713], ["N", 0.5873, 0.1168, 0.9027], ["B", 0.0399, 0.9716, 0.6222], ["N", 0.9443, 0.6976, 0.5108], ["Si", 0.8427, 0.8926, 0.5773], ["Si", 0.4112, 0.6465, 0.9259], ["B", 0.3471, 0.1323, 0.754], ["N", 0.3658, 0.1077, 0.7133], ["N", 0.7383, 0.5759, 0.5275], ["O", 0.6939, 0.996, 0.6705], ["N", 0.933, 0.7794, 0.6858], ["Si", 0.362, 0.8949, 0.9419], ["N", 0.5914, 0.1081, 0.4624], ["B", 0.6333, 0.8, 0.7964], ["B", 0.3657, 0.0716, 0.5257], ["O", 0.7964, 0.0415, 0.7882], ["Si", 0.227, 0.4974, 0.9102], ["B", 0.8187, 0.4667, 0.7943]]}, "structure_after_r2scan": {"lattice_angstrom": [[11.782, 0.0, 0.0], [0.0, 11.782, 0.0], [0.0, 0.0, 34.041]], "sites_fractional": [["Ga", 0.9683, 0.9889, 0.4366], ["In", 0.2337, 0.1892, 0.4436], ["Ga", 0.0162, 0.524, 0.4506], ["In", 0.2068, 0.7436, 0.4266], ["Ga", 0.483, 0.9964, 0.4209], ["In", 0.7295, 0.1886, 0.4363], ["Ga", 0.5266, 0.5171, 0.4286], ["In", 0.7599, 0.7424, 0.4225], ["As", 0.1181, 0.3677, 0.4039], ["As", 0.3731, 0.1316, 0.386], ["As", 0.0923, 0.8808, 0.3845], ["As", 0.383, 0.6325, 0.3929], ["As", 0.6225, 0.3616, 0.3906], ["As", 0.8902, 0.1298, 0.3888], ["As", 0.619, 0.8752, 0.3857], ["As", 0.8979, 0.611, 0.385], ["Ga", 0.0072, 0.2599, 0.3484], ["In", 0.243, 0.9942, 0.3451], ["Ga", 0.9933, 0.7456, 0.3434], ["In", 0.2478, 0.4919, 0.3513], ["Ga", 0.503, 0.2558, 0.3451], ["In", 0.7558, 0.0045, 0.3447], ["Ga", 0.4969, 0.7492, 0.3452], ["In", 0.7484, 0.4947, 0.3465], ["As", 0.1151, 0.125, 0.3028], ["As", 0.385, 0.375, 0.3028], ["As", 0.1151, 0.625, 0.3028], ["As", 0.385, 0.875, 0.3028], ["As", 0.6151, 0.125, 0.3028], ["As", 0.885, 0.375, 0.3028], ["As", 0.6151, 0.625, 0.3028], ["As", 0.885, 0.875, 0.3028], ["Ga", 0.0, 0.0, 0.2596], ["In", 0.25, 0.25, 0.2596], ["Ga", 0.0, 0.5, 0.2596], ["In", 0.25, 0.75, 0.2596], ["Ga", 0.5, 0.0, 0.2596], ["In", 0.75, 0.25, 0.2596], ["Ga", 0.5, 0.5, 0.2596], ["In", 0.75, 0.75, 0.2596], ["As", 0.1151, 0.375, 0.2163], ["As", 0.385, 0.125, 0.2163], ["As", 0.1151, 0.875, 0.2163], ["As", 0.385, 0.625, 0.2163], ["As", 0.6151, 0.375, 0.2163], ["As", 0.885, 0.125, 0.2163], ["As", 0.6151, 0.875, 0.2163], ["As", 0.885, 0.625, 0.2163], ["Ga", 0.0, 0.25, 0.173], ["In", 0.25, 0.0, 0.173], ["Ga", 0.0, 0.75, 0.173], ["In", 0.25, 0.5, 0.173], ["Ga", 0.5, 0.25, 0.173], ["In", 0.75, 0.0, 0.173], ["Ga", 0.5, 0.75, 0.173], ["In", 0.75, 0.5, 0.173], ["As", 0.1151, 0.125, 0.1298], ["As", 0.385, 0.375, 0.1298], ["As", 0.1151, 0.625, 0.1298], ["As", 0.385, 0.875, 0.1298], ["As", 0.6151, 0.125, 0.1298], ["As", 0.885, 0.375, 0.1298], ["As", 0.6151, 0.625, 0.1298], ["As", 0.885, 0.875, 0.1298], ["Ga", 0.9951, 0.0051, 0.0881], ["In", 0.2504, 0.2512, 0.0849], ["Ga", 0.0035, 0.4965, 0.0877], ["In", 0.2484, 0.7514, 0.0888], ["Ga", 0.5005, 0.0004, 0.0849], ["In", 0.751, 0.2482, 0.0853], ["Ga", 0.5098, 0.4913, 0.088], ["In", 0.7475, 0.7523, 0.0849], ["As", 0.1265, 0.3939, 0.0393], ["As", 0.3837, 0.1253, 0.042], ["As", 0.1136, 0.8827, 0.0486], ["As", 0.3919, 0.6239, 0.0529], ["As", 0.6241, 0.3763, 0.0411], ["As", 0.8849, 0.1214, 0.0374], ["As", 0.6171, 0.8789, 0.0396], ["As", 0.8881, 0.6156, 0.044], ["Ga", 0.0159, 0.2524, 0.0049], ["In", 0.2505, 0.987, 0.0015], ["Ga", 0.9954, 0.7593, 0.0102], ["In", 0.2894, 0.5182, 0.9986], ["Ga", 0.4942, 0.2596, 0.0006], ["In", 0.7288, 0.0175, 0.9915], ["Ga", 0.4745, 0.7553, 0.0047], ["In", 0.7843, 0.4784, 0.9955], ["N", 0.799, 0.728, 0.7309], ["N", 0.6558, 0.9073, 0.8989], ["B", 0.6272, 0.5801, 0.8013], ["O", 0.2068, 0.5524, 0.8696], ["B", 0.1126, 0.3611, 0.6296], ["B", 0.8301, 0.7025, 0.6907], ["N", 0.2747, 0.3999, 0.5288], ["N", 0.9805, 0.8045, 0.9611], ["Si", 0.8534, 0.6473, 0.5491], ["B", 0.5593, 0.1713, 0.9379], ["O", 0.3225, 0.2996, 0.6868], ["Si", 0.6579, 0.4574, 0.6221], ["N", 0.3636, 0.778, 0.9059], ["Si", 0.9555, 0.4096, 0.7284], ["Si", 0.6532, 0.0266, 0.7836], ["Si", 0.7093, 0.7043, 0.6249], ["O", 0.5674, 0.9072, 0.5702], ["B", 0.4699, 0.6051, 0.81], ["Si", 0.3405, 0.2892, 0.7992], ["N", 0.7423, 0.0044, 0.5793], ["Si", 0.6578, 0.2101, 0.6242], ["N", 0.2518, 0.2052, 0.7712], ["O", 0.4997, 0.9286, 0.676], ["O", 0.6196, 0.1469, 0.9731], ["Si", 0.9401, 0.0327, 0.861], ["N", 0.9063, 0.9406, 0.5348], ["O", 0.9517, 0.1483, 0.8337], ["O", 0.2523, 0.8637, 0.4656], ["B", 0.2263, 0.3343, 0.6686], ["N", 0.4053, 0.2154, 0.838], ["N", 0.1883, 0.2292, 0.5646], ["O", 0.1512, 0.7123, 0.5433], ["Si", 0.4185, 0.1352, 0.5994], ["B", 0.6138, 0.9073, 0.6634], ["N", 0.9696, 0.5661, 0.566], ["N", 0.8006, 0.7515, 0.5819], ["B", 0.2869, 0.2995, 0.5566], ["O", 0.0963, 0.0627, 0.4638], ["Si", 0.9602, 0.8305, 0.8007], ["Si", 0.2566, 0.7864, 0.5576], ["B", 0.0379, 0.7813, 0.67], ["N", 0.3753, 0.1212, 0.6476], ["O", 0.6398, 0.0801, 0.7399], ["N", 0.1324, 0.7015, 0.668], ["B", 0.3511, 0.1859, 0.6832], ["B", 0.5663, 0.9853, 0.9109], ["N", 0.5942, 0.1023, 0.8223], ["Si", 0.3061, 0.2769, 0.8701], ["B", 0.5654, 0.3735, 0.4883], ["B", 0.6668, 0.8067, 0.9188], ["O", 0.1471, 0.5526, 0.7943], ["Si", 0.8139, 0.9333, 0.4955], ["N", 0.6708, 0.8963, 0.5075], ["O", 0.6782, 0.3954, 0.4797], ["B", 0.991, 0.0355, 0.5402], ["Si", 0.9012, 0.0307, 0.7602], ["Si", 0.3964, 0.4842, 0.5145], ["O", 0.6661, 0.5986, 0.4507], ["N", 0.1133, 0.016, 0.5355], ["Si", 0.0512, 0.2742, 0.5585], ["B", 0.7441, 0.4677, 0.9218], ["B", 0.8931, 0.8107, 0.726], ["N", 0.4887, 0.5707, 0.8902], ["N", 0.8229, 0.9548, 0.9415], ["O", 0.091, 0.4623, 0.9275], ["N", 0.5041, 0.6528, 0.9636], ["B", 0.7267, 0.3698, 0.856], ["N", 0.5472, 0.2777, 0.5147], ["N", 0.1776, 0.4428, 0.6561], ["N", 0.564, 0.6879, 0.802], ["Si", 0.1909, 0.0864, 0.5722], ["Si", 0.5188, 0.3349, 0.562], ["O", 0.8701, 0.4946, 0.4668], ["N", 0.2458, 0.9219, 0.8623], ["B", 0.5828, 0.5154, 0.8853], ["B", 0.5403, 0.3497, 0.7563], ["N", 0.2769, 0.3791, 0.8301], ["B", 0.9037, 0.8775, 0.9507], ["N", 0.9536, 0.6864, 0.791], ["B", 0.3798, 0.3293, 0.9435], ["Si", 0.0571, 0.6187, 0.5286], ["O", 0.4359, 0.339, 0.768], ["O", 0.7935, 0.1983, 0.612], ["N", 0.3113, 0.3672, 0.9102], ["N", 0.9653, 0.9096, 0.8383], ["O", 0.5391, 0.5048, 0.8092], ["N", 0.108, 0.0843, 0.6855], ["Si", 0.9829, 0.3779, 0.9201], ["O", 0.6284, 0.4439, 0.6686], ["B", 0.9946, 0.494, 0.5993], ["Si", 0.7445, 0.5192, 0.4815], ["N", 0.394, 0.2706, 0.5763], ["Si", 0.8546, 0.5047, 0.657], ["N", 0.1522, 0.2578, 0.6468], ["B", 0.9558, 0.7483, 0.4745], ["Si", 0.6975, 0.3561, 0.6977], ["B", 0.1543, 0.9706, 0.6782], ["O", 0.7031, 0.264, 0.8682], ["O", 0.3742, 0.621, 0.5125], ["Si", 0.6049, 0.59, 0.5536], ["Si", 0.7182, 0.0996, 0.7005], ["N", 0.6899, 0.7203, 0.9395], ["N", 0.3547, 0.8443, 0.9895], ["N", 0.2647, 0.9192, 0.6784], ["Si", 0.1034, 0.2199, 0.7702], ["N", 0.8539, 0.4201, 0.9351], ["B", 0.623, 0.0075, 0.5835], ["O", 0.4272, 0.0926, 0.7817], ["N", 0.8399, 0.4108, 0.6966], ["N", 0.7426, 0.5585, 0.7919], ["N", 0.2777, 0.799, 0.6038], ["N", 0.6094, 0.3334, 0.6011], ["N", 0.2775, 0.0911, 0.4965], ["N", 0.5495, 0.72, 0.5369], ["N", 0.3601, 0.8192, 0.5248], ["B", 0.1571, 0.4218, 0.5135], ["N", 0.0432, 0.0514, 0.8978], ["N", 0.7838, 0.6313, 0.6614], ["N", 0.2515, 0.9821, 0.939], ["N", 0.6423, 0.3557, 0.7429], ["O", 0.0372, 0.6968, 0.4503], ["Si", 0.2161, 0.8098, 0.6463], ["O", 0.5956, 0.8989, 0.7869], ["O", 0.7934, 0.3792, 0.8234], ["N", 0.9862, 0.5352, 0.6406], ["B", 0.474, 0.1318, 0.8175], ["N", 0.0427, 0.5327, 0.7207], ["N", 0.8619, 0.0971, 0.7153], ["B", 0.764, 0.9704, 0.9044], ["N", 0.4575, 0.906, 0.4662], ["Si", 0.6749, 0.1307, 0.8644], ["N", 0.0314, 0.0955, 0.7619], ["N", 0.8836, 0.8428, 0.4608], ["N", 0.7969, 0.0501, 0.8753], ["Si", 0.0022, 0.1459, 0.7143], ["O", 0.484, 0.9519, 0.9357], ["N", 0.4759, 0.2545, 0.9445], ["B", 0.3008, 0.8374, 0.8788], ["O", 0.8306, 0.0493, 0.4699], ["Si", 0.1939, 0.0185, 0.8946], ["N", 0.121, 0.5279, 0.4959], ["N", 0.0403, 0.3787, 0.5959], ["Si", 0.0261, 0.5677, 0.7717], ["Si", 0.8077, 0.6803, 0.7776], ["B", 0.6037, 0.8365, 0.5411], ["B", 0.353, 0.8661, 0.484], ["Si", 0.247, 0.5201, 0.8258], ["O", 0.0685, 0.3414, 0.5166], ["N", 0.9563, 0.1507, 0.5561], ["Si", 0.3877, 0.0026, 0.6799], ["Si", 0.8535, 0.0971, 0.5891], ["O", 0.7963, 0.442, 0.6194], ["N", 0.6768, 0.2222, 0.6754], ["N", 0.6339, 0.59, 0.6027], ["B", 0.1303, 0.1396, 0.6477], ["N", 0.6724, 0.5165, 0.951], ["N", 0.2146, 0.1711, 0.8871], ["N", 0.6905, 0.4641, 0.8818], ["Si", 0.0778, 0.1909, 0.9041], ["N", 0.6475, 0.8129, 0.6435], ["N", 0.0823, 0.8894, 0.6523], ["O", 0.7466, 0.779, 0.804], ["O", 0.3556, 0.6026, 0.8124], ["N", 0.0347, 0.285, 0.7279], ["O", 0.3561, 0.3613, 0.9825], ["B", 0.4337, 0.7178, 0.5247], ["N", 0.5674, 0.107, 0.6013], ["B", 0.6211, 0.6276, 0.9514], ["N", 0.5057, 0.4775, 0.5491], ["B", 0.1625, 0.0478, 0.498], ["N", 0.1187, 0.0636, 0.615], ["B", 0.0014, 0.251, 0.839], ["N", 0.9237, 0.4621, 0.775], ["N", 0.2864, 0.5816, 0.942], ["O", 0.0343, 0.2573, 0.9482], ["N", 0.4712, 0.4393, 0.4732], ["O", 0.0653, 0.2926, 0.8089], ["B", 0.538, 0.1656, 0.4994], ["N", 0.9352, 0.8879, 0.7553], ["N", 0.4843, 0.0755, 0.5208], ["N", 0.3315, 0.0518, 0.5689], ["N", 0.0061, 0.2965, 0.8791], ["N", 0.9252, 0.9755, 0.61], ["Si", 0.5579, 0.9815, 0.4915], ["Si", 0.0962, 0.5551, 0.6734], ["N", 0.5851, 0.1029, 0.9032], ["B", 0.0364, 0.9728, 0.6239], ["N", 0.9414, 0.6959, 0.5117], ["Si", 0.8396, 0.8931, 0.5789], ["Si", 0.4109, 0.6422, 0.9248], ["B", 0.3412, 0.127, 0.756], ["N", 0.36, 0.1053, 0.7152], ["N", 0.7367, 0.5745, 0.5289], ["O", 0.6922, 0.9946, 0.6718], ["N", 0.9297, 0.7773, 0.6873], ["Si", 0.3622, 0.8872, 0.9424], ["N", 0.5903, 0.1081, 0.4638], ["B", 0.6289, 0.7932, 0.7981], ["B", 0.3623, 0.0726, 0.5277], ["O", 0.7917, 0.0329, 0.7896], ["Si", 0.2222, 0.4895, 0.912], ["B", 0.8175, 0.4626, 0.7968]]}, "definitions": "The barrier for holes is the channel's valence edge less the insulator's, and that for electrons is the insulator's conduction edge less the channel's. By our own rule, the glass's valence edge passes over one filled level for every 20 anions, which in oxides usually puts it 0.2 to 0.7 eV under the highest, and with nitrogen can put it further. Its conduction edge passes over up to as many empty levels that are spread over fewer than ten atoms.", "notes_on_the_results": {"why_null": "Most of this design's stacks have no gap, so charge can cross their interfaces and pin the line-up. The mean barriers are left null, as are those of each stack with no gap."}, "run_times": ["r²SCAN and HSE06 on the channel's crystal in our DFT code (8 atoms): 279 s on 16 vCPUs (AMD EPYC).", "melt, quench and vibrations of the glass with PET-MAD, 6 runs (138 atoms): 3,521 to 3,657 s each on 4 vCPUs (AMD EPYC).", "r²SCAN relaxation of the glass in our DFT code, with no result, 2 runs: 239 to 408 s each on 16 vCPUs (AMD EPYC, Intel Xeon).", "r²SCAN relaxation of the glass in our DFT code, 4 runs (138 atoms): 131 to 384 s each on 16 vCPUs (AMD EPYC, Intel Xeon).", "levels of the glass in our DFT code, once with HSE06 and twice with dielectric-dependent PBE0, 4 runs (138 atoms): 196 to 480 s each on 16 vCPUs (AMD EPYC, Intel Xeon).", "melt and quench of the insulator on the channel with PET-MAD, 10 runs (290 atoms): 763 to 4,277 s each on 16 vCPUs (AMD EPYC, Intel Xeon).", "r²SCAN relaxation of the stack in our DFT code, 10 runs (290 atoms): 291 to 980 s each on 16 vCPUs (AMD EPYC, Intel Xeon)."]}